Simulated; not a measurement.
{"formula": "CuMgGeO4", "space_group": "Imma", "property": "magnetic ground state among collinear orders", "method": {"name": "r²SCAN", "program": "dft", "known_error": "On insulators without a U in our tests, it told rightly whether a magnet has a net moment or is an antiferromagnet in 124 of 135, missed measured ordered moments by 0.4 μB on average, and gave an order to 9 of 22 that really have none. Its competing phases and elements may have used one too. Put on one zero, their energies agreed within 0.13 meV per atom in nine of ten, but about one magnetic run in fifty ended in another state."}, "notes": ["The moments are spins alone, and a site's is that within a sphere whose radius is about 0.4 of its atom's shortest bond.", "A label such as O1 counts that element's sites, in the structure's order."], "caution": "Some of these results are doubtful; see the notes after them.", "values": {"magnetic_order": "ferromagnetic", "kind_of_order_is_decided_in_this_method": false, "net_moment_μB_per_formula_unit": 1.0, "magnetisation_T": 0.16, "site_moments_μB": {"Cu": 0.68, "O1": 0.15}, "list_of_orders": [{"order": "parallel spins", "energy_meV_per_magnetic_atom": 0}, {"order": "spins opposed in none of the Cu–Cu pairs at 2.85 Å, half at 5.31 Å and half at 5.71 Å", "energy_meV_per_magnetic_atom": 0.1}, {"order": "spins opposed in none of the Cu–Cu pairs at 2.85 Å, half at 5.31 Å and none at 5.71 Å", "energy_meV_per_magnetic_atom": 1.3}, {"order": "spins opposed in none of the Cu–Cu pairs at 2.85 Å, all at 5.31 Å and none at 5.71 Å", "energy_meV_per_magnetic_atom": 2.7}, {"order": "spins opposed in all of the Cu–Cu pairs at 2.85 Å, all at 5.31 Å and none at 5.71 Å", "energy_meV_per_magnetic_atom": 15.0}]}, "structure": {"cell": {"a": 5.704, "b": 5.713, "c": 8.942}, "sites": [["Cu", "4c", 0.25, 0.25, 0.25], ["Mg", "4e", 0, 0.25, 0.6463], ["Ge", "4a", 0, 0, 0], ["O", "8h", 0, 0.0186, 0.2127], ["O", "8i", 0.2236, 0.25, 0.9894]], "relaxed_in": "r²SCAN", "starting_structure": "a calculated one from the Alexandria database"}, "ground_state": {"method": "r²SCAN", "program": "dft", "energy_above_hull_meV_per_atom": 66}, "notes_on_the_results": {"notes": ["By their coarse meshes of k-points, the list's energies can be several meV off.", "The magnetic order is undecided, since the lowest states are too close to rank with confidence. One of them has opposed spins and no net moment, and the values are for another.", "This is the lowest state found from ten collinear starts. The list's distances and energies, per Cu, are from rougher runs with fewer k-points, on the structure relaxed from parallel spins. With the full k-points, and relaxed only where that promised a gain, the best other state lies 0.1 meV per Cu higher. The gap depends on the order: in r²SCAN and on the same k-points, another state, with opposed spins and no net moment, has a gap that is 0.19 eV wider. The list leaves out further states, from +3.2 up.", "Without a U, the gap in r²SCAN of a compound with moments on an open d shell can be several times too narrow."]}}